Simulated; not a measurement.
{"formula": "Ce3In", "space_group": "Pm-3m", "property": "plasma frequency and Fermi velocity", "method": {"name": "r²SCAN", "program": "The DFT code and BoltzTraP2 26.3.1", "known_error": "In our tests on 28 metals, its plasma frequencies missed the measured ones by 13% in the median and were mostly too high, most of all in the magnets Fe and FeSn, at 1.7 and 2.6 times the measured."}, "notes": ["BoltzTraP2 interpolated the bands from 85 irreducible k-points. The sums over the Fermi surface are at 300 K, without spin–orbit coupling. The plasma frequency is Drude's, unscreened. All electrons are taken to have one mean free path λ, which isn't calculated. Correlations that make electrons heavier are left out.", "These are the figures of the magnetic order that is given, and can change much with that order.", "Where Ce's 4f states lie at the Fermi level, their correlation can make the real velocity and plasma frequency far lower.", "The remaining notes are on the crystal's structure and ground state.", "r²SCAN leaves the 4f electron of trivalent Ce at the Fermi level, which can make an insulator a metal. A partly filled 4f shell has several states in r²SCAN, and a calculation can end in one that is up to 0.1 eV per atom above the lowest.", "r²SCAN can give a metal moments that are too large, or that the real one lacks, and can choose the wrong order."], "values": {"plasma_frequency_eV": 1.79, "rms_fermi_velocity_1e5_m_per_s": 1.29, "resistivity_times_mean_free_path_1e-16_ohm_m2": 28.9, "spin_polarisation_of_current_percent": -53}, "structure": {"cell": {"a": 4.897}, "sites": [["Ce", "3c", 0, 0.5, 0.5], ["In", "1a", 0, 0, 0]], "relaxed_in": "r²SCAN", "starting_structure": "a calculated one from the Materials Project"}, "ground_state": {"method": "r²SCAN", "program": "dft", "energy_above_hull_meV_per_atom": 0, "magnetic_order": "ferromagnetic"}, "notes_on_the_results": {"notes": ["The mean plasma frequency is 0.87 eV for the majority spin and 1.57 eV for the minority spin, which add in squares. In these sums the two spins have 1.90 and 0.27 states per eV and atom, with root-mean-square velocities of 0.67 and 3.17 × 10⁵ m/s. With one relaxation time, the current's spin polarisation is 53%, in favour of the minority spin."]}, "run_times": {"this_property": ["r²SCAN single point with band energies, 2 runs (4 atoms, 2,048 k-points, spin-polarised): 52 s (bands at 40 k-points) and 56 s (bands at 85 k-points) on 4 vCPUs (AMD EPYC).", "r²SCAN single point with band energies (4 atoms, 2,048 k-points, bands at 320 k-points, spin-polarised): 27 s on 16 vCPUs (Intel Xeon).", "BoltzTraP2, band interpolation and Boltzmann transport, 2 runs (4 atoms): 8 s (22 bands, 40 irreducible k-points) and 9 s (21 bands, 85 irreducible k-points) on 4 vCPUs (AMD EPYC).", "Together these used 16 vCPU-minutes."]}}